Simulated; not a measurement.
{"formula": "RbNa(NH2)2", "space_group": "Pnma", "property": "lattice thermal conductivity", "of": {"temperature_K": 300}, "method": {"name": "the phonons' Boltzmann equation with three-phonon, four-phonon and isotope scattering, and wave-like tunnelling between branches, on forces from r²SCAN+rVV10", "program": "The DFT code, phono3py 4.13 and FourPhonon 1.3, with our own scripts for the force constants", "known_error": "In our tests near 300 K, some in PBEsol, crystals that were too anharmonic for this method or had imaginary modes came out at 0.3 to 4 times the measured value."}, "notes": ["The crystal is taken as perfectly ordered, and any mixing of its elements on one kind of site, as in a solid solution, would usually lower the conductivity, and greatly if their masses differ widely.", "An element's sites are numbered in the order in which the structure lists them.", "Wavevectors q are in the reciprocal axes of the conventional cell.", "The remaining notes are on the crystal's structure and ground state.", "The gap in r²SCAN+rVV10 is typically 20 to 30% too narrow, by our tests."], "caution": "Some of these results are doubtful; see the notes after them.", "structure": {"cell": {"a": 7.521, "b": 3.98, "c": 12.694}, "sites": [["Rb", "4c", 0.1542, 0.25, 0.2292], ["Na", "4c", 0.3541, 0.25, 0.4998], ["N", "4c", 0.1081, 0.25, 0.6244], ["N", "4c", 0.1197, 0.25, 0.8929], ["H", "4c", 0.1056, 0.25, 0.8126], ["H", "4c", 0.2555, 0.25, 0.9008], ["H", "8d", 0.0467, 0.0519, 0.5874]], "relaxed_in": "r²SCAN+rVV10", "starting_structure": "a guess, made by putting other elements into another crystal's structure, and relaxing or resizing it with learned potentials"}, "values": {"conductivity_W_per_m_K": null}, "ground_state": {"method": "r²SCAN+rVV10", "program": "dft", "energy_above_hull_meV_per_atom": 0, "magnetic_order": "none"}, "notes_on_the_results": {"notes": ["The conductivity isn't settled, since the calculation gives its phonons a mean width of 58.4% of their frequencies, counting none as over 100%, which is too wide for the method, whose limit is 8%. That width may be the method's error, since the crystal has stiff bonds, with phonons up to 3409 cm⁻¹, and where such bonds swing, as in a molecular ion, this method can overstate four-phonon scattering. Without four-phonon scattering, whose calculated rates are unsure once they are so high, the mean width would be 6.1%. The fitted force constants give no imaginary phonon.", "Much of the heat would pass by tunnelling between modes, which this method overestimates in a crystal of weakly bound layers, chains or molecules. The solution itself came to 1.99 W/(m K), as a mean over directions. That and the figures below may be far off, and count as no values. In our tests, crystals that were too anharmonic mostly came out at 0.4 to 0.9 times their measured conductivities, but CuI at 4 times. The force constants were fitted to the forces in 46 randomly displaced supercells, with Born charges found by perturbation theory with r²SCAN.", "By direction, the solution came to 1.68 W/(m K) along a, 2.61 along b and 1.69 along c. The lowest isn't settled, since much of it is tunnelling between modes, which this method overestimates across weakly bound layers or chains. The middle principal value, 1.69, may be too high, since 89% of it is tunnelling between modes, which this method overestimates across weakly bound chains or molecules.", "The heat capacity is 2.18 MJ/(m³ K). In displacements as large as classical thermal motion's, the cubic forces are 25% of the harmonic ones. The strongest bonds set that figure, which says little of a loosely held atom. Over all the modes, most of which carry little heat, the phonons' widths are on average 58.4% of their frequencies, and would be 6.1% without four-phonon scattering. Four-phonon collisions make 65% of the scattering of those that carry the heat.", "Half of the heat is carried by phonons below 40 cm⁻¹, and nine tenths below 138, in a spectrum that reaches 3409 and whose widest gap runs from 1605 to 3330. Half is carried by free paths of over 2.7 nm, in modes that hold 0.87% of the heat capacity. Half is carried by phonons that are faster than 1.9 km/s, and half by those that live longer than 1.3 ps. These medians follow whichever modes still carry the heat, so more scattering can raise them.", "By frequency, in steps of 20 cm⁻¹ from zero, the shares of the heat are 14, 36, 18, 10, 4, 6, 4, 3 and 2%, with 4% above 180. By branch, counted from the lowest at each wavevector, the first 6 carry 14, 28, 13, 4, 7 and 1%, and the other 90 together 34%.", "These are the 8 modes with the largest shares of the heat on this mesh of 165 wavevectors, each with its number of equivalent wavevectors, its frequency, speed and lifetime, and their joint share: branch 2 at q = (1/5, 0, 1/3), ×4, 27 cm⁻¹, 2.0 km/s, 7.1 ps, 5.5%; branch 2 at q = (0, 1/11, 1/3), ×4, 25 cm⁻¹, 2.0 km/s, 6.6 ps, 5.2%; branch 2 at q = (0, 0, 1/3), ×2, 18 cm⁻¹, 2.0 km/s, 8.6 ps, 4.3%; branch 2 at q = (0, 1/11, 0), ×2, 16 cm⁻¹, 2.2 km/s, 6.6 ps, 3.1%; branch 3 at q = (0, 1/11, 0), ×2, 31 cm⁻¹, 3.6 km/s, 2.2 ps, 2.7%; branch 3 at q = (0, 0, 1/3), ×2, 31 cm⁻¹, 3.2 km/s, 2.0 ps, 2.6%; branch 3 at q = (1/5, 1/11, 0), ×4, 40 cm⁻¹, 3.0 km/s, 1.5 ps, 2.5%; branch 1 at q = (0, 1/11, 0), ×2, 12 cm⁻¹, 1.7 km/s, 8.7 ps, 2.3%. The modes nearest Γ also stand for the longer waves that the mesh misses, so their shares, and those of the lowest frequencies, depend on the mesh. The four-phonon rates are sampled at random, so the lifetime and share of a mode that is scattered mostly that way can be far off.", "It would be 39% higher without four-phonon scattering, the same with one isotope of each element, and the same by relaxation times, which treat every collision as resisting the flow. Tunnelling between modes gives 89% of it, or 1.8 W/(m K), which is left out of the shares of the heat above. In grains of 100 nm, whose walls scatter every phonon, it is 1.98 W/(m K), or 99% as much. That includes 1.8 W/(m K) of tunnelling, which was calculated again with the walls' scattering added to the modes' widths. Of the heat in those grains, tunnelling aside, half is carried below 41 cm⁻¹ and nine tenths below 139, and the lowest three branches carry 52%. Tunnelling isn't calculated again for the mean values without four-phonon scattering and with one isotope of each element, but is held at 1.8 W/(m K).", "By the fitted force constants, the lowest optical mode at Γ is 41 cm⁻¹, moving the atoms mostly along b, with 81% of its kinetic energy on Rb and 16% on N (15% on N1); and the lowest mode of the waves that double the cell, at q = (0, 0, 1/2), is 26 cm⁻¹, moving the atoms mostly along b, with 65% of its kinetic energy on Rb, 19% on N (11% on N1) and 13% on Na. Under 40 cm⁻¹ the fit can be off by tens of cm⁻¹, and can hide a weak instability. A mode can be low because its atoms are heavy, so these shares needn't show which atom is held most loosely.", "At 300 K its phonons are strongly damped. Heat then also shifts their frequencies, which is left out, and can change the value by a third or more. The widths and the four-phonon share may be too high, and the conductivity too low, since the crystal has stiff bonds, with phonons up to 3409 cm⁻¹, and where such bonds swing, as in a molecular ion, this method can overstate four-phonon scattering. Hydrogen's zero-point motion is large, and its effect on the force constants is left out. In our test, r²SCAN gave LiH 1.5 times its measured conductivity, and NaH 3 times a pressed pellet's.", "A separate calculation of its harmonic spectrum, by frozen waves, found no imaginary mode at its own wavevectors."]}, "run_times": {"this_property": ["Drawing of randomly displaced supercells: 4 s on 4 vCPUs (AMD EPYC).", "r²SCAN+rVV10 single point, 50 runs: from 5 s (96 atoms, 4 k-points) to 36 s (160 atoms, 2 k-points) on 16 vCPUs, summing to 14 min.", "r²SCAN DFPT permittivity and Born charges with their ground state (32 atoms, 48 k-points, further k-points of its own for the field's response): 20 s on 16 vCPUs (AMD EPYC).", "phono3py and FourPhonon, phonon Boltzmann transport with three-phonon scattering and randomly sampled four-phonon processes, after a fit of force constants to given forces (32 atoms, 165 three-phonon q-points): 6.7 min on 16 vCPUs (Intel Xeon).", "Together these used 5.5 vCPU-hours."]}}